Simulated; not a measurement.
{"formula": "As2Te3", "space_group": "C2/m", "property": "a dopant's or impurity's charge states, levels and formation energy", "of": {"defect": "Bi on Te's site", "site": ["Te", "4i", 0.4653, 0, 0.7121]}, "series": ["Guests on Te's site in As2Te3 (C2/m)", "Bi on Te's site in different crystals"], "results": {"r²SCAN+rVV10": {"method": {"name": "r²SCAN+rVV10 supercell at one k-point, searched from several starting structures in PBEsol, corrected for its size, and set against HSE06's band edges, with the energies of the states that are stable or nearly so from a larger supercell of 100 atoms at four k-points", "program": "VASP 6.6.1 for the supercells and the alignment of the band edges, and our DFT code for the host's permittivities, gap in HSE06 and competing phases, with our own scripts for the search, the relaxations and the size correction", "known_error": "As it's run here, 23 levels of single acceptors were 0.20 eV from measured ones on average, or 48% of their mean depth, and mostly too deep. It gave no value for 1 more, which may be the harder ones. For impurities of all sorts it missed our pass mark in Ge, since it lacked over a fifth of the levels and it often mistook the change from one guest to another: 29 levels were 24% of the gap off on average, and mostly too high. The tests of the method as it's run here weren't blind: the calculation, and our rules for which values count, were refined after results on those cases had been seen, though nothing was fitted to them. With earlier builds and no larger supercell, a blind test missed our pass mark on 15 acceptors, whose depths were 0.20 eV from measured ones on average (75% of the mean depth), and mostly too large. Formation energies were checked only for 8 interstitial 3d metals in Si, and were 0.43 eV (16%) from measured ones on average, and mostly too low.", "formation_energies": "They are VASP's, all shifted by under 0.01 eV, which is our DFT code's difference from it on single points at a charge of −1, each with its own elements. That is because VASP's PAW files here are lighter."}, "values": {"host_band_gap_in_HSE06_eV": 0.76, "stable_charges": null, "transition_levels": [{"charges": "+1/-1", "above_valence_band_eV": null, "below_conduction_band_eV": null}], "formation_energy_with_fermi_level_at_valence_band_top_eV": {"+3": 1.22, "+2": 1.24, "+1": null, "-1": 1.36}, "formation_energy_with_fermi_level_in_mid_gap_eV": null, "growth_for_these_energies": {"favours_the_defect": "most", "chemical_potentials_from_elements_at_0_K_eV": {"Bi": -0.66, "Te": -0.01}, "in_equilibrium_with": ["elemental As", "solid Bi₂Te₃ from the Materials Project"]}}, "bader_charges": {"method": "Bader's partition of r²SCAN+rVV10's density in our DFT code, on VASP's structures and spins, in units of e. They are usually much smaller than formal charges.", "by_the_cell's_charge": {"+1": {"guest": 0.53, "atom_that_it_replaces": -0.05, "nearest_neighbours": [{"element": "As", "count": 2, "mean_charge": -0.07, "in_the_perfect_crystal": 0.08}, {"element": "Te", "count": 1, "mean_charge": -0.15, "in_the_perfect_crystal": -0.05}]}, "−1": {"guest": 0.42, "atom_that_it_replaces": -0.05, "nearest_neighbours": [{"element": "As", "count": 3, "mean_charge": -0.05}]}}}, "second_code": {"method": "Our DFT code repeated the stable states in r²SCAN+rVV10 as single points on VASP's structures and spins, with its own PAW files and its own energies of the elements. It then searched each for a lower electronic state, with the spin free and the atoms held. The structures, the band edges, any change in a larger supercell and any hydrogen-like estimate are taken from the first calculation, so those aren't checked.", "search_by_charge": {"+1": "It found no state more than 0.05 eV lower.", "−1": "It found no state more than 0.05 eV lower."}}}, "HSE06": {"method": {"name": "HSE06 supercell at one k-point, with the atoms relaxed from where r²SCAN+rVV10 left them after a search in PBEsol, and corrected for its size, with r²SCAN+rVV10's changes of energy in a larger supercell of 100 atoms at four k-points", "program": "Our DFT code, after the semilocal runs in VASP 6.6.1, with our own scripts for the search, the relaxations and the size correction", "known_error": "As it's run here, 22 levels of single acceptors were 0.12 eV from measured ones on average, or 29% of their mean depth. It gave no value for 2 more, which may be the harder ones. For impurities of all sorts it missed our pass mark in Ge, since it lacked over a fifth of the levels and it often mistook the change from one guest to another: 30 levels were 24% of the gap off on average, and mostly too high. The tests of the method as it's run here weren't blind: the calculation, and our rules for which values count, were refined after results on those cases had been seen, though nothing was fitted to them."}, "values": {"host_band_gap_eV": 0.73, "stable_charges": null, "transition_levels": [{"charges": "+1/-1", "above_valence_band_eV": null, "below_conduction_band_eV": null}]}}, "DD-RSH-CAM": {"method": {"name": "DD-RSH-CAM supercell at one k-point, with the atoms relaxed from where r²SCAN+rVV10 left them after a search in PBEsol, and corrected for its size, with r²SCAN+rVV10's changes of energy in a larger supercell of 100 atoms at four k-points", "program": "Our DFT code, after the semilocal runs in VASP 6.6.1, with our own scripts for the search, the relaxations and the size correction", "known_error": "As it's run here, 20 levels of single acceptors were 0.53 eV from measured ones on average, or 122% of their mean depth, and mostly too deep. We count that as a miss. It gave no value for 4 more, which may be the harder ones. For impurities of all sorts it missed our pass mark in Ge, since it lacked over a fifth of the levels and it often mistook the change from one guest to another: 30 levels were 23% of the gap off on average, and mostly too high. The tests of the method as it's run here weren't blind: the calculation, and our rules for which values count, were refined after results on those cases had been seen, though nothing was fitted to them."}, "values": {"host_band_gap_eV": 0.6, "stable_charges": null, "transition_levels": [{"charges": "+1/-1", "above_valence_band_eV": null, "below_conduction_band_eV": null}]}}}, "explaining_quantities": {"about": "These are for the first supercell, and the charges that came out stable, except those whose energy is only an estimate. Each functional relaxes from the last one's structure, and stops once it's predicted to gain under 8 meV more (16 in r²SCAN, after its first step), so distances may be a few hundredths of an Å off its own minimum, or still the last one's. One k-point can split bonds that should be equal, by as much as 6% for a soft centre in a narrow gap, and so a splitting of that size doesn't show a real distortion. A guest's move off its site may be false too. Orbitals are Kohn–Sham ones at the supercell's one k-point, which misses the band edges, and count from that functional's own valence-band top with no correction for the cell's charge, so they aren't transition levels. The nearest atoms needn't all be bonded.", "host_band_edges_on_r²SCAN+rVV10's_structure_with_the_mean_potentials_aligned": {"r²SCAN+rVV10": {"valence_band_top_eV": 0.0, "conduction_band_bottom_eV": 0.52}, "HSE06": {"valence_band_top_eV": -0.15, "conduction_band_bottom_eV": 0.61}}, "host_static_permittivity_in_r²SCAN_principal_values": [21.2, 119.8, 139.8], "r²SCAN+rVV10": {"moments_and_shares": "within VASP's atomic spheres", "nearest_atoms_of_the_replaced_atom_Å": {"As": [2.69, 2.7, 3.0]}, "by_charge": {"+1": {"is_settled": false, "nearest_atoms_Å": {"Te": [3.05, 3.49]}, "guest_off_its_site_Å": 0.9, "largest_move_of_a_host_atom_Å": 0.75, "the_cell's_moment_μB": 0, "highest_filled_orbital": {"eV": -0.09, "percent_on_the_guest": 3}, "lowest_empty_orbital": {"eV": 0.6, "percent_on_the_guest": 12}}, "-1": {"is_settled": false, "nearest_atoms_Å": {"As": [2.86], "Te": [3.44, 3.45]}, "guest_off_its_site_Å": 0.39, "largest_move_of_a_host_atom_Å": 0.33, "the_cell's_moment_μB": 0, "highest_filled_orbital": {"eV": -0.1, "percent_on_the_guest": 4}, "lowest_empty_orbital": {"eV": 0.66, "percent_on_the_guest": 4}}}}, "HSE06": {"moments_and_shares": "Hirshfeld's and Voronoi's, in our DFT code", "nearest_atoms_of_the_replaced_atom_Å": {"As": [2.69, 2.69, 2.99]}, "by_charge": {"+1": {"is_settled": false, "nearest_atoms_Å": {"Te": [3.0, 3.51]}, "guest_off_its_site_Å": 0.92, "largest_move_of_a_host_atom_Å": 0.82, "the_cell's_moment_μB": 0, "highest_filled_orbital": {"eV": -0.12, "percent_on_the_guest": 2}, "lowest_empty_orbital": {"eV": 0.91, "percent_on_the_guest": 7}}, "-1": {"is_settled": false, "nearest_atoms_Å": {"Te": [3.47, 3.48]}, "guest_off_its_site_Å": 0.39, "largest_move_of_a_host_atom_Å": 0.35, "the_cell's_moment_μB": 0, "highest_filled_orbital": {"eV": -0.13, "percent_on_the_guest": 3}, "lowest_empty_orbital": {"eV": 0.93, "percent_on_the_guest": 3}}}}, "DD-RSH-CAM": {"moments_and_shares": "Hirshfeld's and Voronoi's, in our DFT code", "nearest_atoms_of_the_replaced_atom_Å": {"As": [2.69, 2.69, 2.99]}, "by_charge": {"+1": {"is_settled": false, "nearest_atoms_Å": {"Te": [3.01, 3.49]}, "guest_off_its_site_Å": 0.92, "largest_move_of_a_host_atom_Å": 0.79, "the_cell's_moment_μB": 0, "highest_filled_orbital": {"eV": -0.11, "percent_on_the_guest": 2}, "lowest_empty_orbital": {"eV": 0.76, "percent_on_the_guest": 8}}, "-1": {"is_settled": false, "nearest_atoms_Å": {"As": [2.87], "Te": [3.46, 3.46]}, "guest_off_its_site_Å": 0.4, "largest_move_of_a_host_atom_Å": 0.31, "the_cell's_moment_μB": 0, "highest_filled_orbital": {"eV": -0.12, "percent_on_the_guest": 3}, "lowest_empty_orbital": {"eV": 0.81, "percent_on_the_guest": 3}}}}}, "structure": {"host": {"relaxed_in": "r²SCAN+rVV10", "relaxed_by": "our DFT code", "cell": {"a": 14.613, "b": 4.022, "c": 9.989, "beta": 94.73}, "sites": [["As", "4i", 0.1175, 0, 0.4386], ["As", "4i", 0.2951, 0, 0.8586], ["Te", "4i", 0.1283, 0, 0.9679], ["Te", "4i", 0.2785, 0, 0.3361], ["Te", "4i", 0.4653, 0, 0.7121]], "starting_structure": "a measured one from the Crystallography Open Database"}, "defect_in_r²SCAN+rVV10": {"supercell_vectors_Å": [[-0.856, 0.0, 9.952], [7.307, -10.054, 0.024], [7.307, 10.054, 0.024]], "the_16_nearest_atoms_from_the_guest_by_charge_Å": {"+1, not settled": [["As", -1.55, 2.22, -0.8], ["As", -1.55, -2.22, -0.8], ["Te", 0.58, 0.0, -3.0], ["Te", 3.49, 0.0, 0.02], ["As", 1.95, -2.27, -2.06], ["As", 1.95, 2.28, -2.06], ["As", -3.27, 0.0, 2.03], ["Te", 1.56, -1.99, 3.1], ["Te", 1.56, 1.99, 3.1], ["Te", -0.48, -4.04, 0.82], ["Te", -0.48, 4.04, 0.82], ["Te", -3.16, 0.0, -3.08], ["Te", -3.98, 2.03, 0.08], ["Te", -3.99, -2.02, 0.09], ["Te", -2.25, -1.97, 3.86], ["Te", -2.25, 1.98, 3.86]], "-1, not settled": [["As", -1.02, -2.04, -1.66], ["As", -1.02, 2.04, -1.66], ["As", -2.66, 0.0, 1.06], ["Te", 1.75, -2.05, 2.15], ["Te", 1.75, 2.05, 2.15], ["Te", 3.46, 0.0, -0.9], ["Te", -2.04, -2.01, 2.83], ["Te", -2.04, 2.01, 2.83], ["Te", -0.22, -4.09, -0.22], ["Te", -0.23, 4.09, -0.22], ["Te", -3.56, -1.99, -1.01], ["Te", -3.56, 2.0, -1.01], ["As", 1.86, 2.03, -3.31], ["As", 1.86, -2.02, -3.31], ["As", 2.68, 0.0, 3.84], ["Te", 0.85, 0.0, -4.76]]}}}, "notes": {"on all the methods": ["Charges from +3 to −1 were calculated, in a supercell of 50 atoms whose images lie 10.0 Å apart. There, at one mean-value k-point, away from Γ, VASP relaxed 118 defect structures with PBEsol, and then, with r²SCAN+rVV10, the best at each charge that the defect held. A relaxation stops, often at its first step in the second functional, once it is predicted to gain under 4 meV more in the first or 8 meV in the second (16 after its first step), and that gain is counted. One that runs out of steps may have up to 50 meV left. The size correction (after Kumagai and Oba) uses a static permittivity of 21 to 140 by axis. Of the structures in PBEsol, 44 began from random distortions on the reported site, at charges of +3, +2, +1, 0 and −1, and 17 of these came to no usable end. Where PBEsol left other forms near the best there, the lowest few were relaxed in r²SCAN+rVV10 too. Last, nine in PBEsol began from the best structure of a nearby charge. That stage found no clearly lower state that is counted. Each of three sites of Te had its own search through the charges. The numbers here are for the site Te3, on which the defect costs least in r²SCAN+rVV10, to within 0.05 eV, at a charge of +3.", "Spin–orbit coupling is left out, and could move a level in the 6p shell of Bi by half an eV or more, though hardly one in its 6s shell. At a charge of +1 the search's last stage found a form 0.3 eV lower in PBEsol. It isn't counted, since it moved atoms too far out for this cell, may have distorted the crystal as a whole, or didn't settle in r²SCAN+rVV10, so such a state isn't ruled out, and the energy and levels at that charge may be off by as much.", "The levels on the other sites are only for information, and are from r²SCAN+rVV10's energies in the first supercell, counted from HSE06's valence-band top. On Te1 it costs 0.25 eV more in mid-gap, and has (+1/−1) at 0.13 eV. On Te2 it costs 0.32 eV more in mid-gap, and has (+1/−1) at 0.25 eV.", "Only the nearest neighbours are listed, so longer bonds may be left out.", "An element's sites are numbered in the order in which the structure lists them.", "Every value leaves out spin–orbit coupling, which in r²SCAN+rVV10 narrows the host's gap by 0.14 eV (26%).", "The host was relaxed with its symmetry kept. On a coarser k-mesh that both codes took, VASP's gap with the supercell's PAW files differs from our DFT code's in HSE06 by −0.042 eV (−5.5%), and in DD-RSH-CAM by −0.019 eV (−3.1%). The conduction-band bottom is set by our DFT code's gap, so depths below it from VASP's cells would change by as much against VASP's own.", "DD-RSH-CAM's share of exact exchange comes from the electronic permittivity in r²SCAN, and wasn't made self-consistent. Fitted to the screening in the random-phase approximation on r²SCAN's bands, its inverse range is 1.20 Å⁻¹.", "The search can still miss a lower structure. In 91 settled defects of a random sample, twelve further random starting structures at each charge that they held lowered the least energy at some Fermi level by over 0.1 eV in 11, in r²SCAN's first supercell. The median of those falls was 0.4 eV (17% of the gap), and the largest 1.9 eV. Counting unstable charges too, 27 of 424 states fell by over 0.1 eV. This record's values include no such further random structures.", "To scale any error here, 0.1 eV is 13% of this crystal's gap in HSE06. The tests and other runs of ours that the methods' notes cite mostly used earlier builds of the programs."], "on r²SCAN+rVV10": ["Aligned by the mean electrostatic potential, HSE06's valence-band top lies 0.15 eV below r²SCAN+rVV10's, and its conduction-band bottom 0.09 eV above r²SCAN+rVV10's, whose gap is 0.52 eV with the supercell's settings. Unless it is said below, a deep level stays put while those edges move, so its depth changes by that edge's shift.", "With r²SCAN+rVV10, VASP also relaxed the states that are stable or nearly so in a larger supercell, of 100 atoms whose images lie 14.6 Å apart, and corrected them likewise. That changed their energies by +0.59 eV at +3, 0.00 eV at +2, −0.02 eV at +1, +0.04 eV at 0 and +0.10 eV at −1. In that cell they and the perfect crystal were last relaxed with four k-points in place of one, which by itself changed their energies by up to 0.03 eV, except that a state with a trapped or a widely spread carrier kept one, and takes that change from a state without it. The results include those changes, while the structures are the first cell's. Any other charge takes the change of the nearest one that was repeated. Counting from the valence-band top, the first cell alone gave (+3/−1) at 0.16 eV. Not all of that is settled.", "At a charge of +3 it or the atoms near it can rearrange, but the best such structure that was found misses being stable by 0.06 eV where it comes nearest: it has 2 As at 2.85 to 3.01 Å and 3 Te at 2.97 to 3.33 Å, where Te had 3 As at 2.73 to 2.99 Å (of which 1 As is now 4.32 Å away), and lies 1.5 Å off the site, and 2 As atoms have moved 0.7 to 1.0 Å off their sites.", "At a charge of +1 a lower form was found that couldn't be counted, so its energy and levels aren't settled. That charge may be the lowest in mid-gap, so the energy there isn't settled.", "These numbers aren't settled, and are only for information. The charges that came out stable are +1 and −1. With the Fermi level at the valence-band top, the formation energy came out at 1.16 eV at a charge of +1. Counted from the valence-band top, the runs put the level (+1/−1) at 0.10 eV. In mid-gap the formation energy came out at 0.98 eV.", "At a charge of +2, where it isn't stable, the last carriers may be the band's own, which only so small a cell holds near the defect.", "The chemical potentials rest on energies at 0 K in r²SCAN+rVV10, by our DFT code, of the elements, the host and any competing phases, each relaxed within its symmetry and searched for lower magnetic states in small cells. Those phases were picked from lists of known and predicted crystals by earlier calculations and learned potentials' estimates, so one may have been missed. Unmeasured cells that seem to be only the host with a little of the guest weren't counted."], "on HSE06": ["Our DFT code then relaxed the perfect cell and five of the defect's structures in HSE06, on the same lattice but without dispersion forces. The perfect cell's atoms moved by up to 0.03 Å, which gained 0.08 eV, and the defect's structures were given the same moves beforehand. The valence-band top and the gap of 0.73 eV are HSE06's by our DFT code for the crystal's own cell, whose atoms were relaxed likewise, but on a k-mesh and with its symmetry kept. That narrowed the gap by 0.03 eV.", "The study in r²SCAN has these doubts. At a charge of +1 a lower form was found that couldn't be counted, so its energy and levels aren't settled. That charge may be the lowest in mid-gap, so the energy there isn't settled. The hybrid started only from its structures, so a level beside a charge of +1 isn't settled here either.", "At each structure's end our DFT code searched for a lower electronic state, with the net spin free. The atoms were held in that search, so it can miss a state that is lower only once they have moved. For the states that count it found none more than 0.03 eV lower.", "With r²SCAN+rVV10, VASP also relaxed the states that are stable or nearly so in a larger supercell, of 100 atoms whose images lie 14.6 Å apart, and corrected them likewise. That changed their energies by +0.59 eV at +3, 0.00 eV at +2, −0.02 eV at +1, +0.04 eV at 0 and +0.10 eV at −1. In that cell they and the perfect crystal were last relaxed with four k-points in place of one, which by itself changed their energies by up to 0.03 eV, except that a state with a trapped or a widely spread carrier kept one, and takes that change from a state without it. HSE06 wasn't run in that cell, and its energies at those charges are given the same changes. Any other charge takes the change of the nearest one that was repeated.", "As the Fermi level rises through the gap, the defect's charge seems to go from +1 to −1. (+1/−1) isn't settled, and came out 0.13 eV above the valence-band top and 0.60 eV below the conduction-band bottom. It takes more than one electron at once, but there the charge 0 lies 0.08 eV higher, so near that a negative U isn't shown.", "Counting from the valence-band top, the study from r²SCAN+rVV10's energies, in HSE06's gap of 0.76 eV on r²SCAN's structure, has (+1/−1) at 0.10 eV. Not all of that study's levels are settled.", "The defect's own relaxation in HSE06 gained 0.04 eV at +3, 0.05 eV at +2, 0.05 eV at +1, 0.03 eV at 0 and 0.02 eV at −1."], "on DD-RSH-CAM": ["Our DFT code then relaxed the perfect cell and five of the defect's structures in DD-RSH-CAM, on the same lattice but without dispersion forces. The perfect cell's atoms moved by up to 0.02 Å, which gained 0.01 eV, and the defect's structures were given the same moves beforehand. The valence-band top and the gap of 0.60 eV are DD-RSH-CAM's by our DFT code for the crystal's own cell, whose atoms were relaxed likewise, but on a k-mesh and with its symmetry kept. That hardly changed the gap. DD-RSH-CAM's share of exact exchange falls from 100% at short range to 3% at long range, which is the inverse of the crystal's electronic permittivity, and is half way between at 0.4 Å.", "The study in r²SCAN has these doubts. At a charge of +1 a lower form was found that couldn't be counted, so its energy and levels aren't settled. That charge may be the lowest in mid-gap, so the energy there isn't settled. The hybrid started only from its structures, so a level beside a charge of +1 isn't settled here either.", "At each structure's end our DFT code searched for a lower electronic state, with the net spin free. The atoms were held in that search, so it can miss a state that is lower only once they have moved. For the states that count it found none more than 0.03 eV lower.", "With r²SCAN+rVV10, VASP also relaxed the states that are stable or nearly so in a larger supercell, of 100 atoms whose images lie 14.6 Å apart, and corrected them likewise. That changed their energies by +0.59 eV at +3, 0.00 eV at +2, −0.02 eV at +1, +0.04 eV at 0 and +0.10 eV at −1. In that cell they and the perfect crystal were last relaxed with four k-points in place of one, which by itself changed their energies by up to 0.03 eV, except that a state with a trapped or a widely spread carrier kept one, and takes that change from a state without it. DD-RSH-CAM wasn't run in that cell, and its energies at those charges are given the same changes. Any other charge takes the change of the nearest one that was repeated.", "As the Fermi level rises through the gap, the defect's charge seems to go from +1 to −1. (+1/−1) isn't settled, and came out 0.04 eV above the valence-band top and 0.56 eV below the conduction-band bottom. It takes more than one electron at once, but there the charge 0 lies 0.01 eV higher, so near that a negative U isn't shown.", "Counting from the valence-band top, the study from r²SCAN+rVV10's energies, in HSE06's gap of 0.8 eV, has (+1/−1) at 0.10 eV. That puts (+1/−1) 0.66 eV below HSE06's conduction-band bottom. Not all of that study's levels are settled.", "At a charge of +3 it can rearrange, but the best such structure that was found misses being stable by 0.20 eV where it comes nearest: it has 2 As at 2.85 to 3.02 Å and 3 Te at 2.95 to 3.34 Å, where Te had 3 As at 2.73 to 2.98 Å (of which 1 As is now 4.36 Å away), and lies 1.6 Å off the site, and 2 As atoms have moved 0.7 to 1.0 Å off their sites.", "In DD-RSH-CAM some of the charge is in a band at a charge of +2, so that state is left out.", "The defect's own relaxation in DD-RSH-CAM gained 0.01 eV at +3, 0.03 eV at +1, 0.01 eV at 0 and 0.01 eV at −1."]}, "run_times": ["HSE06 single point, with a search for lower states, in our DFT code (50 atoms): 183 s on 8 vCPUs (AMD EPYC).", "HSE06 relaxation, with a search for lower states, in our DFT code, 6 runs (50 atoms): 180 to 1,223 s each on 8 vCPUs (AMD EPYC, Intel Xeon).", "HSE06 band edges of the host in our DFT code (10 atoms): 23 s on 16 vCPUs (AMD EPYC).", "HSE06 relaxation of the host's own cell in our DFT code (10 atoms): 131 s on 8 vCPUs (Intel Xeon).", "HSE06 band edges of the host in our DFT code (10 atoms): 117 s on 8 vCPUs (Intel Xeon).", "DD-RSH-CAM single point, with a search for lower states, in our DFT code (50 atoms): 211 s on 8 vCPUs (AMD EPYC).", "DD-RSH-CAM relaxation, with a search for lower states, in our DFT code, 6 runs (50 atoms): 169 to 1,760 s each on 8 vCPUs (AMD EPYC, Intel Xeon).", "DD-RSH-CAM band edges of the host in our DFT code (10 atoms): 25 s on 16 vCPUs (AMD EPYC).", "DD-RSH-CAM relaxation of the host's own cell in our DFT code (10 atoms): 118 s on 8 vCPUs (Intel Xeon).", "DD-RSH-CAM band edges of the host in our DFT code (10 atoms): 53 s on 8 vCPUs (AMD EPYC).", "HSE06 single point of a reference in our DFT code, 2 runs (2 to 3 atoms): 16 to 22 s each on 8 vCPUs (AMD EPYC).", "r²SCAN+rVV10 single point, with a search for lower states, in our DFT code, 3 runs (50 atoms): 56 to 93 s each on 8 vCPUs (AMD EPYC, Intel Xeon).", "r²SCAN+rVV10 single point of a reference in our DFT code, 2 runs (2 to 3 atoms): 4 to 12 s each on 8 vCPUs (AMD EPYC)."]}